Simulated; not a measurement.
{"formula": "Ag2GaSbTe4", "space_group": "Fmm2", "property": "band gap", "method": {"name": "HSE06, without phonons or spin–orbit coupling, but for the values that name the coupling", "program": "dft", "known_error": "In our tests on 80 compounds of Cu or Ag, HSE06 missed the measured gap by 0.35 eV on average, and was usually too narrow."}, "notes": ["The change that spin–orbit coupling makes to the gap is from HSE06 made self-consistent with it.", "Coordinates of k are in the reciprocal axes of the conventional cell.", "The remaining notes are on the crystal's structure and ground state.", "r²SCAN+rVV10 puts Cu's and Ag's filled d levels too high, so such a compound's gap is typically 0.6 to 1.1 eV too narrow, and can close."], "caution": "Some of these results are doubtful; see the notes after them.", "structure": {"cell": {"a": 8.51, "b": 10.131, "c": 11.717}, "sites": [["Ag", "8b", 0.25, 0.25, 0], ["Ga", "4a", 0, 0, 0.2384], ["Sb", "4a", 0, 0, 0.7705], ["Te", "8c", 0, 0.221, 0.3489], ["Te", "8d", 0.2521, 0, 0.1025]], "relaxed_in": "r²SCAN+rVV10", "starting_structure": "a calculated one from the Alexandria database"}, "values": {"band_gap_eV": 0.14, "gap_type": "indirect", "valence_top_at": "Γ", "conduction_bottom_at": "zone-boundary point k = (1, 0, 0)", "least_direct_gap_eV": 0.36, "least_direct_gap_at": "zone-boundary point k = (1, 0, 0)", "band_gap_with_spin_orbit_eV": 0.0}, "ground_state": {"method": "r²SCAN+rVV10", "program": "dft", "energy_above_hull_meV_per_atom": 99, "band_gap_eV": 0.0, "band_gap_with_spin_orbit_eV": 0.0, "magnetic_order": "none"}, "notes_on_the_results": {"notes": ["With the coupling, any gap is under 0.05 eV."]}, "run_times": {"this_property": ["HSE06 single point with band energies, 9 runs (8 atoms): from 22 s (32 k-points, bands at 5 k-points) to 37 s (4×4×4 k-mesh, bands at 4 k-points) on 16 vCPUs (AMD EPYC), summing to 4.2 min.", "HSE06 single point, 3 runs (8 atoms): from 16 s (32 k-points) to 19 s (4×4×4 k-mesh) on 16 vCPUs (AMD EPYC), summing to 53 s.", "HSE06+SOC single point with band energies (8 atoms, 45 k-points, bands at 2 k-points): 2.6 min on 32 vCPUs (AMD EPYC).", "Together these used 2.7 vCPU-hours."]}}